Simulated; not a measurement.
{"film": "amorphous In–Zn oxide (In:Zn = 2:1)", "defect": "one added H", "series": "Added H atoms in amorphous In–Zn oxide (In:Zn = 2:1), from site to site", "method": "Plane-wave PAW DFT in our DFT code, at the one k-point (¼, ¼, ¼) and at the film's own fixed lattice. r²SCAN found the structures, with the middle of a smooth cutoff at 330 eV in the searches and then at 540 eV. HSE06, DD-PBE0 and HISS are single points at those structures, at 510 eV. DD-PBE0 has 1/ε∞ = 0.246 of exact exchange, by the film's calculated ε∞, and HISS is a double range-separated hybrid. An even number of electrons was relaxed without spin, and then tested for a lower magnetic state in r²SCAN, but in the hybrids only at saddles with a narrow gap. \"HSE06, relaxed\" is no single point, but has each structure converged again in HSE06. At each charge DFT relaxed starting structures about the site, and for a full shell that stayed there a learned potential proposed more. The lowest form at the site was taken, which needn't be the lowest in the cell. Where hops were searched, it then settled, step by step, into any lower minimum that it reaches with its electrons kept, either over less than 0.2 eV or, if that minimum is no hop away, by a way no higher than its lowest hop. Values are for the settled form unless they say otherwise. H was searched throughout one sphere, of radius 3.5 Å about an O, so its forms lie at different places. At +1 it's a hydroxyl. At −1 it was searched as H⁻ on metal, and separately as a hydroxyl beside two electrons that metals trap within 4.2 Å of the H, and a level takes the lower of those in each method unless it says otherwise. That second search mostly began by drawing two metals together as the O between them made way. It had no learned potential, hops or settling, so how fast its form arises is unknown, and charge 0 wasn't started from it. A formation energy has the Fermi level at the conduction edge, counts O from ½O₂ and H from ½H₂ at rest, and has Kumagai and Oba's correction for a charge's images. A level (q/q′) is the Fermi level at which those charges tie. Levels are counted from the same method's conduction edge in the perfect cell, with its atoms at rest, so a negative one is in the gap and a positive one in the band. That edge is at Γ, from a 2×2×2 mesh. Electrons that spread over more than a quarter of the atoms are the band's, and give no value. Atoms' shares and charges, lengths and harmonic wavenumbers are r²SCAN's. A free energy adds the ideal gas and three modes for each atom that comes or goes, and no other change in the film's vibrations or edges. To see whether the glass itself had relaxed, each full shell's form was undone, with any missing O put back in the best of up to 25 holes. A form one hop away wasn't, and may include such a gain. It's the end of one of the lowest few hops, and others may end lower. In, Ga and Zn count as bonded to O within 2.65, 2.35 and 2.5 Å, and to H within 2.45, 2.2 and 2.25. A bond to O is broken or made if it passes that by 0.15 Å on both sides. Coordinates are in Å from the O, the vacant site, the H or the middle of two H.", "film's_making": "The film is modelled by 8 cubic, periodic and stoichiometric cells of 168 atoms, with no surface and no hydrogen of their own. A learned potential cooled each from a melt, at 30 K/ps from 1,900 to 700 K, at no pressure. Most compositions were cooled more slowly, but those like this one then tend to crystallise. r²SCAN relaxed the cells to zero pressure, though a cube keeps a shear stress of about 1 GPa, and aged them: it put a vacancy (neutral, and +2) or a proton at each O, or a hydride beside each metal atom, relaxed, undid that and relaxed again, and kept any form that was over 0.04 eV lower with no O–O or metal–metal bond. A wider search can still find lower ones. A sputtered or ALD film isn't made so, and its structure may differ.", "known_errors": "At 34 sites r²SCAN's search was repeated with twice the effort and another seed. Of their 60 forms, 49 kept their energy within 0.05 eV. Seven came out lower, by up to 0.4 eV (about 30% of r²SCAN's gap), and four higher, by up to 0.75. Forms in five compositions were relaxed again in cells eight times as large, in r²SCAN at the lower cutoff and with no new search. Some bare vacancies then gave their electrons to the band, and fell by 0.4 to 1.5 eV (30% of r²SCAN's gap or more), so the small cell can hold forms that a film wouldn't. They were all three neutral ones whose filled level lay within 0.3 eV of the conduction edge, three of 13 from there to 0.7, and seven of nine at +1 within 0.6, but none of 13 deeper forms. With electrons kept at the defect, 39 levels moved by 0.05 eV (root mean square; 4% of that gap), and 81 formation energies by 0.06, but 20 others, in which more than five atoms move over 0.5 Å, by 0.18 (15%). At the same structures, 16 r²SCAN levels differed in VASP by 0.04 eV, and 40 formation energies by 0.07 (root mean squares; 3 and 5% of the gap). From each method's conduction edge, 29 levels lay on average 0.57 eV higher in r²SCAN than in the RPA with G₀W₀'s edge, and 0.40 higher in HSE06 (19 and 14% of G₀W₀'s gap). DD-PBE0's and HISS's differed from the RPA's by 2 and 5% of it (root mean squares), though their gaps are 17% wider. Those tests were made before the hydroxyl was searched at −1. With about twice the starts its energy stayed within 0.05 eV at 17 of 24 sites, fell at six, by up to 0.3 eV (about 25% of r²SCAN's gap), and rose at one, by 0.4. A site then also starts from the whole cell's other minima, which lowered about one in eight, by a median of 0.3 eV and up to 1.2. Others may be missed by as much. In cells eight times as large, 20 forms with two electrons trapped beside one H were relaxed again too. Five of the nine whose filled level lay over r²SCAN's conduction edge or within 0.3 eV of it gave them to the band, but none of 11 deeper ones. With their electrons kept, their levels moved by 0.05 eV (root mean square; 3% of r²SCAN's gap). With the hydroxyl, 13 r²SCAN levels differed in VASP by 0.02 eV (2% of the gap), and 11 lay on average 0.57 eV over the RPA's, HSE06's 0.36 over, DD-PBE0's 0.04 under and HISS's 0.06 over (19, 12, 1 and 2% of G₀W₀'s gap). The correction for images puts its whole charge at the H, which by a model of two point charges lowers its level by about 0.02 eV.", "lab_check": "We found no measured thermodynamic level or formation energy of this defect in an amorphous film, so those and their trends with composition are unchecked. r²SCAN and HSE06 make H a shallow donor in crystalline ZnO, In₂O₃ and β-Ga₂O₃, as H or muonium is observed to be, while DD-PBE0 and HISS put its (+1/−1) level 0.3 eV under β-Ga₂O₃'s conduction edge. In dense amorphous InGaZnO₄ each method makes the lowest H⁺ stabler than the lowest H⁻ up to the conduction edge, in all eight cells, and in HSE06 no neutral atom was stable at any of 58 sites, as measured carriers and muons imply. A hydroxyl beside two trapped electrons, which was searched after that check, is stabler than the cell's lowest H⁺ at the edge in one of them in DD-PBE0 and HISS, and in none in r²SCAN or HSE06. With no bar set, H⁻'s filled level there (at the 50 or so sites where it stood out from the valence band) was on average 27% shallower in HSE06 than a measured state that grows with H but may be OH's, and 3 to 6% deeper in HISS and DD-PBE0. Five of hydrogen's harmonic wavenumbers in crystalline ZnO and In₂O₃ were 5.3% from measured ones in r²SCAN (root mean square, with the stretches' anharmonicity taken out), which just misses our bar of 5%. HSE06's gap of amorphous InGaZnO₄ is 21% under measured ones, and DD-PBE0's and HISS's are 8 to 9% over.", "cell": {"atoms": "In48 Zn24 O96", "side_Å": 13.02, "film's_density_g/cm³": 6.48}, "site": "cell 4, site 160, an O that was chosen at random, apart from its cell's others", "cell's_gap_eV": {"r²SCAN": 0.88, "HSE06": 1.9, "DD-PBE0": 2.55, "HISS": 2.79, "HSE06, relaxed": 1.97}, "calculated_static_permittivity_in_the_correction": 14.2, "charges": [{"charge": "+1", "starting_structures": "55, of which 13 went to another place or bonding", "hydrogen_is": "a hydroxyl", "hydrogen": [{"nearest_O_Å": 0.979, "next_O_Å": 1.9, "between_those_O_Å": 2.87, "nearest_O's_metals": "Zn at 1.96 Å (4 O), In at 2.18 Å (6 O)", "Bader_charge_e": 0.58}], "from_the_chosen_site_Å": 3.34, "film's_change": {"furthest_move": "Zn by 0.62 Å", "move_over_0.5_Å": "1 Zn and 1 In", "bonds_broken": "1 In–O and 1 Zn–O", "bonds_made": "1 In–O"}, "atoms_within_3.5_Å_xyz": "H 0.00 0.00 0.00; O -0.59 0.35 0.70; O 1.20 -0.81 -1.23; Zn 2.38 -0.36 0.27; Zn -0.90 2.27 0.49; In -2.46 -0.74 0.45; Zn -0.55 -1.42 -2.13; Zn 1.22 0.55 -2.66; O -1.78 -2.24 -0.95; O -0.80 0.32 -2.99; O 2.89 1.49 0.13; O -3.14 0.60 -1.00; O 2.36 -0.06 2.42; Zn -2.06 1.65 -2.17", "H's_wavenumbers_cm⁻¹": [3440, 999, 824], "formation_energy_eV": {"r²SCAN": -1.32, "HSE06": -1.21, "DD-PBE0": -0.92, "HISS": -0.92, "HSE06, relaxed": -1.15}, "of_which_the_images'_correction_in_r²SCAN_eV": 0.08, "to_add_for_a_free_energy_eV": {"for its H, against 0.05 bar of H₂": {"100 °C": 0.44}}}, {"charge": "0", "searched_without": "any start from the hydroxyl beside trapped electrons, which with one electron may be a form too, and the lowest", "starting_structures": "2, of which 1 trapped their charge elsewhere in the film and 1 gave electrons to the conduction band", "no_form": "r²SCAN found none here, and the hybrids weren't tried."}, {"charge": "−1", "searched_as": "H⁻ on metal", "starting_structures": "45, of which 7 went to another place or bonding and 15 gave electrons to the conduction band", "hydrogen_is": "H on metal", "hydrogen": [{"nearest_O_Å": 2.583, "its_metals": "In at 1.99 Å (5 O), In at 2.06 Å (5 O)", "Bader_charge_e": -0.48}], "from_the_chosen_site_Å": 3.33, "film's_change": {"furthest_move": "Zn by 1.01 Å", "move_over_0.5_Å": "2 Zn, 2 In and 5 O", "bonds_broken": "2 In–O and 4 Zn–O", "bonds_made": "2 In–O and 2 Zn–O"}, "atoms_within_3.5_Å_xyz": "H 0.00 0.00 0.00; In -1.56 -0.93 -0.81; In 1.69 0.36 1.13; O -2.26 0.88 0.89; O 2.41 0.56 -0.88; O 0.02 -1.74 -2.02; O 0.08 0.98 2.51; In -1.39 -0.57 2.42; O -1.75 -2.02 0.99; In -0.81 2.55 1.25; Zn 1.32 2.42 -1.10; In 1.48 -0.25 -2.65; O 1.29 2.68 0.81; O 1.66 -1.53 2.11; O -2.37 0.65 -2.26; O 0.79 1.84 -2.78; O -1.31 3.10 -0.74", "H's_wavenumbers_cm⁻¹": [1160, 843, 573], "highest_filled_Kohn–Sham_level_with_over_8%_on_H,_where_near_or_over_the_valence_edge_eV": {"HSE06": -1.81, "DD-PBE0": -2.42, "HISS": -2.6, "HSE06, relaxed": -1.78}, "formation_energy_eV": {"r²SCAN": 1.19, "HSE06": 1.12, "DD-PBE0": 0.82, "HISS": 0.74, "HSE06, relaxed": 1.09}, "of_which_the_images'_correction_in_r²SCAN_eV": 0.06}, {"charge": "−1", "searched_as": "a hydroxyl beside two trapped electrons", "starting_structures": "95, of which 65 gave electrons to the conduction band, 5 trapped their charge elsewhere in the film and 9 went to another place or bonding. The structure given was relaxed from a minimum of another search in this cell", "hydrogen_is": "a hydroxyl", "hydrogen": [{"nearest_O_Å": 0.988, "next_O_Å": 1.87, "between_those_O_Å": 2.86, "nearest_O's_metals": "Zn at 2.03 Å (4 O), In at 2.28 Å (6 O), In at 2.40 Å (5 O)", "Bader_charge_e": 0.6}], "trapped_electrons": {"of_the_highest_filled_level": "In with 4 O has 18% (and gains 0.57 e), In with 5 O has 14% (and gains 0.48 e)", "closest_of_those_metals": "In–In at 2.81 Å, against 3.60 in the perfect film"}, "from_the_chosen_site_Å": 3.13, "film's_change": {"furthest_move": "O by 1.87 Å", "move_over_0.5_Å": "1 O, 1 Zn and 1 In", "bonds_broken": "3 In–O and 2 Zn–O", "bonds_made": "3 In–O and 1 Zn–O"}, "atoms_within_3.5_Å_xyz": "H 0.00 0.00 0.00; O -0.60 0.36 0.70; O 1.09 -0.73 -1.33; Zn 2.44 -0.24 0.02; Zn -1.04 2.30 0.29; In -2.57 -0.73 0.29; Zn -0.63 -1.42 -2.24; In 0.38 0.27 2.89; O 2.31 -0.19 2.09; O -1.90 -2.22 -1.11; Zn 1.10 0.50 -2.89; O 2.75 1.77 0.09; O -0.93 0.30 -3.15; O -3.19 0.59 -1.18; O -1.99 -2.24 1.77", "H's_wavenumbers_cm⁻¹": [3271, 1042, 949], "trapped_electrons'_Kohn–Sham_level_eV": {"r²SCAN": -0.07, "HSE06": -0.6, "DD-PBE0": -1.21, "HISS": -1.09, "HSE06, relaxed": -0.76}, "formation_energy_eV": {"r²SCAN": 0.89, "HSE06": 0.76, "DD-PBE0": 0.47, "HISS": 0.6, "HSE06, relaxed": 0.72}, "of_which_the_images'_correction_in_r²SCAN_eV": 0.05, "to_add_for_a_free_energy_eV": {"for its H, against 0.05 bar of H₂": {"100 °C": 0.44}}, "relaxed_at_+1,_in_r²SCAN_at_the_lower_cutoff": {"over_the_form_given_at_+1_eV": 0.0, "film's_furthest_atom_from_its_first_place_Å": 0.62}}], "level_(+1/−1)_from_the_conduction_edge_eV": {"r²SCAN": 1.1, "HSE06": 0.98, "DD-PBE0": 0.69, "HISS": 0.76, "HSE06, relaxed": 0.93}, "that_level_with_each_form_at_−1_eV": {"searched as H⁻ on metal": {"r²SCAN": 1.25, "HSE06": 1.16, "DD-PBE0": 0.87, "HISS": 0.83, "HSE06, relaxed": 1.12}, "searched as a hydroxyl beside two trapped electrons": {"r²SCAN": 1.1, "HSE06": 0.98, "DD-PBE0": 0.69, "HISS": 0.76, "HSE06, relaxed": 0.93}}, "stable_charge_at_the_conduction_edge,_before_any_hop": {"r²SCAN": "+1", "HSE06": "+1", "DD-PBE0": "+1", "HISS": "+1", "HSE06, relaxed": "+1"}, "those_methods_agree_on_it": true, "notes": ["In the first form at −1, the film doesn't go back once the defect is undone, but in r²SCAN stays 0.19 eV over where it began.", "In the second form at −1, in r²SCAN, the highest filled level lies over the conduction edge or within 0.3 eV of it, so in a larger cell the band may take its electrons."], "note_on_the_runs": "A run of rough relaxations has up to four, with the time of all and the steps of the longest.", "run_times": ["rough r²SCAN relaxations of a search, in our DFT code, 54 runs (168 to 169 atoms): 55 to 2,220 s each on 4 vCPUs (AMD EPYC, Intel Xeon).", "relaxations with a learned potential, and not DFT, 2 runs (169 atoms): 7 to 10 s each on one shared H100.", "rough r²SCAN relaxations of a search, in our DFT code, 4 runs (168 to 169 atoms): 44 to 128 s each on 8 vCPUs (AMD EPYC).", "r²SCAN relaxation and single point, in our DFT code, 5 runs (168 to 169 atoms): 150 to 251 s each on 8 vCPUs (AMD EPYC).", "single points in HSE06, DD-PBE0, HISS, with the search for lower states, in our DFT code, 3 runs (168 to 169 atoms): 42 to 52 s each on one H200.", "HSE06 relaxation and single point, in our DFT code, 3 runs (168 to 169 atoms): 20 to 26 s each on one H200.", "r²SCAN force constants by finite differences, in our DFT code, 3 runs (169 atoms): 219 to 440 s each on 8 vCPUs (AMD EPYC).", "the molecule H₂ in each method, in our DFT code (2 atoms): 141 s on 8 vCPUs (AMD EPYC).", "single points in HSE06, DD-PBE0, HISS, with the search for lower states, in our DFT code (169 atoms): 56 s on one H100.", "HSE06 relaxation and single point, in our DFT code (169 atoms): 24 s on one H100.", "single points in r²SCAN, HSE06, DD-PBE0, HISS, with the search for lower states, in our DFT code (168 atoms): 123 s on one H200.", "single points in HSE06, with the search for lower states, in our DFT code (168 atoms): 38 s on one H200."]}